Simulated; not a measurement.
{"what": "The passage of one Nb atom through monolayer h-BN with a four-atom hole (one N and its three neighbours).", "series": ["Metals through monolayer h-BN with a four-atom hole (one N and its three neighbours) (the metal changes)", "Nb through openings in monolayer h-BN (the opening changes)"], "method": "Plane-wave PAW DFT in our DFT code, with a smooth cutoff about 510 eV, Gaussian smearing of 0.01 eV, a dipole correction and a search for lower electronic states at each minimum and top. Structures, and every value that names no other method, are from r²SCAN+rVV10 on Γ alone, at its own lattice constant. The values of HSE06+rVV10, rev-vdW-DF2, RPBE are single points at those structures, and not their own minima or saddles. HSE06's rVV10 has our DFT code's own fitted damping. RPBE has no dispersion. The periodic cell is neutral, with one guest, and the sheet free-standing, with no substrate, metal film or field. Energies are static, with no zero-point or thermal terms, and with collinear spin and no spin–orbit coupling.", "search": "The learned potential PET-MAD-S 1.6 proposed the structures: it dropped the atom on up to ten spots of each face (or of one, where they're alike) and put it at 16 random places in the sheet, all within 3.1 Å of the defect's middle. The minima and tops given here were then relaxed in r²SCAN+rVV10, with every atom free and the cell fixed, the tops by a climbing elastic band. The atom was also dropped into the widest channel in r²SCAN+rVV10 itself. The path is the lowest over all those hops, which may be joined through copies by symmetry. Hops that looked far lower than the highest weren't climbed. No path was tried on which the atom stays behind in place of one of the sheet's, so a lower route may exist.", "lab_check": "The barriers are unchecked, as we found no measured one for a metal's passage through a known opening. Against related measurements, mostly on supported sheets or bulk crystals, r²SCAN+rVV10 missed two of our marks. Taking a top under the free atom's energy plus 0.3 eV as passable, it gave 4 of 5 reported outcomes (3 of them inferred with DFT's help), but not the only one that was blocked, Au at bilayer silica. For K on graphene it gave a binding 46% (0.46 eV) stronger, and a height just over 7% lower, than those on graphite, against marks of 25% and 7%. It met our marks on 6 bond lengths in graphene's holes (1.2% off on average; 4 are EXAFS fits of N-doped carbon powders) and on adatoms' sites and magnetism (5 of 6 right, but not Co's site).", "known_errors": "The search can miss a lower path or minimum. A second one, with other random starts and twice the effort, moved 5 of 58 random cases' barriers by over 0.1 eV: one down by 0.4 eV (53%), and four up by 8 to 14%. Another learned potential led DFT to a barrier over 0.1 eV lower in 2 of 27 (by 4 to 5%), and to such a deeper minimum in 1 of 28 (by 7% of its binding). Cells about twice as large moved 10 barriers by 0.05 eV on average (1.5% of their mean, but 45% of the smallest), and their binding energies by up to 7%, though the cases that depend most on the k-mesh weren't among them. In 4 cases VASP, on the same structures, differed by up to 0.02 eV in the barrier (at most 8%) and up to 0.13 eV in the binding energy (29% of that one).", "definitions": "A minimum counts if the guest has pulled none of the sheet's atoms from its place and lies within 3.9 Å of the defect's axis, or else only where no other was found. A landing is the lowest such one that an atom dropped from that side relaxed into, which can lie within the sheet, or at which the proposed paths stopped at over 0.5 Å from the middle on that side, if the way from there has the same top. A barrier is the path's top over that landing, so it leaves out the energy to get away again afterwards. The binding energy is the free atom's and the empty sheet's, less that of the deepest minimum that counts, which needn't lie on the path. A height is over the sheet's middle plane, as that lies about the atom. The solid metal is bcc Nb.", "empty_sheet": {"cell": "B33N35", "unstrained_lattice_constant_A": 2.499, "faces_are_alike": true, "widest_straight_channel_radius_to_the_nuclei_A": 2.3, "buckling_A": 0.0, "cell_moment_muB": {"r²SCAN+rVV10": 0.0, "HSE06+rVV10": 0.0, "rev-vdW-DF2": 0.0, "RPBE": 0.0}, "highest_filled_and_lowest_empty_level_from_the_upper_vacuum_eV": {"r²SCAN+rVV10": [-5.93, -3.62], "HSE06+rVV10": [-6.51, -3.04]}, "about": "This is the lowest form that was found from starts near the plain cut. One whose atoms have hopped to other sites could be lower.", "largest_move_as_the_opening_relaxed_A": 0.48}, "free_atom_moment_muB": {"r²SCAN+rVV10": 5.0, "HSE06+rVV10": 5.0, "rev-vdW-DF2": 5.0, "RPBE": 5.0}, "outcome": "From above the atom relaxes as far as it does from below, so no barrier was found on the way in. What holds it back is the depth of its minimum. In r²SCAN+rVV10 the opening holds the atom 11.9 eV more tightly than the perfect sheet does, so getting away costs more than passing.", "energies": {"barrier_from_above_eV": {"r²SCAN+rVV10": 0.0}, "binding_energy_eV": {"r²SCAN+rVV10": 12.88, "HSE06+rVV10": 12.79, "rev-vdW-DF2": 12.05, "RPBE": 10.81}, "deepest_minimum_over_the_solid_metal_eV": {"r²SCAN+rVV10": -6.12}, "deepest_minimum_over_an_adatom_on_the_perfect_sheet_eV": {"r²SCAN+rVV10": -11.95, "HSE06+rVV10": -11.87, "rev-vdW-DF2": -11.02, "RPBE": -10.34}}, "agreement": {"binding_energy": "The 4 functionals span 2.07 eV (16% of r²SCAN+rVV10's value), and agree on the sign."}, "landing_from_above": {"height_A": -0.0, "nearest_neighbours_A": {"N": [1.98, 1.98, 2.43, 2.43], "B": [2.63, 2.63]}, "guest_hirshfeld_moment_muB": 1.01, "guest_bader_charge_e": 2.09, "largest_move_of_a_sheet_atom_A": 0.61, "cell_moment_muB": {"r²SCAN+rVV10": 1.0, "HSE06+rVV10": 1.0, "rev-vdW-DF2": 1.0, "RPBE": 1.0}, "highest_filled_and_lowest_empty_level_from_the_upper_vacuum_eV": {"r²SCAN+rVV10": [-5.88, -4.7], "HSE06+rVV10": [-6.38, -4.47]}}, "structures": {"about": "Cartesian positions in Å, from r²SCAN+rVV10, of the guest and of 24 of the sheet's atoms about its way.", "cell": [[14.996, 0.0, 0.0], [-7.498, 12.987, 0.0], [0.0, 0.0, 14.0]], "empty": ["B -2.51 2.80 0.00", "N -1.40 1.83 0.00", "N -2.48 4.26 0.00", "B 1.17 -3.57 0.00", "N 0.89 -2.13 0.00", "N 2.29 0.29 0.00", "B 0.00 2.41 0.00", "N 1.40 1.83 0.00", "B -1.22 4.93 0.00", "N 0.00 4.07 0.00", "B 2.09 -1.20 0.00", "N 3.52 -2.03 0.00", "B 3.68 0.77 0.00", "B 2.51 2.80 0.00", "N 3.78 2.18 0.00", "N -4.93 0.02 0.00", "N -3.52 -2.03 0.00", "B -3.68 0.77 0.00", "N -2.29 0.29 0.00", "N -3.78 2.18 0.00", "B -1.17 -3.57 0.00", "N 0.00 -4.37 0.00", "B -2.09 -1.20 0.00", "N -0.89 -2.12 0.00"], "landing_from_above": ["Nb -0.52 0.30 0.00", "B -2.51 2.87 0.03", "N -1.25 2.15 0.04", "N -2.50 4.32 0.05", "B 1.25 -3.59 0.21", "N 1.35 -2.18 0.41", "N 2.56 -0.08 -0.39", "B 0.01 2.88 0.05", "N 1.16 2.05 0.06", "B -1.25 5.04 0.06", "N 0.00 4.33 0.05", "B 2.49 -1.44 0.01", "N 3.76 -2.17 0.01", "B 3.73 0.71 -0.20", "B 2.42 2.80 0.00", "N 3.72 2.14 -0.08", "N -4.99 0.01 -0.06", "N -3.75 -2.16 -0.05", "B -3.74 0.74 -0.04", "N -2.48 0.01 -0.05", "N -3.76 2.17 0.00", "B -1.21 -3.50 0.00", "N 0.00 -4.29 0.08", "B -2.49 -1.45 -0.06", "N -1.19 -2.03 -0.07"]}, "run_times": ["relaxation with r²SCAN+rVV10 in our DFT code (2 atoms): 4 s on 8 vCPUs (AMD EPYC).", "starting structures, relaxed by the learned potential PET-MAD-S 1.6 (68 atoms): 63 s on 4 vCPUs (AMD EPYC).", "r²SCAN+rVV10 relaxations in our DFT code, with searches for lower electronic states, 22 runs (68 to 69 atoms): 26 to 633 s each on 16 vCPUs (AMD EPYC, Intel Xeon).", "a search for resting places and paths, by the learned potential PET-MAD-S 1.6 (69 atoms): 127 s on 8 vCPUs (Intel Xeon).", "single points in our DFT code, with searches for lower electronic states, by r²SCAN+rVV10, rev-vdW-DF2, RPBE, 3 runs (1 to 69 atoms): 54 to 240 s each on 16 vCPUs (AMD EPYC, Intel Xeon).", "HSE06+rVV10 single point in our DFT code, started from r²SCAN+rVV10's, with searches for lower electronic states (69 atoms): 423 s on 16 vCPUs (AMD EPYC).", "HSE06+rVV10 single point in our DFT code, started from r²SCAN+rVV10's, with searches for lower electronic states, 2 runs (1 to 68 atoms): 16 to 27 s each on one H200.", "r²SCAN+rVV10 relaxation of the solid metal in our DFT code (1 atoms): 13 s on 8 vCPUs (AMD EPYC)."]}